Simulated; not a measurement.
{"series": "Wet etching of Si(OH)₂F–H, with 3 further water molecules", "what_changes": "the etchant", "about": "These values are gathered from the members' own records, and the series may have further members that aren't given here. A pair of members is compared in the methods that have both. The methods disagree on it if two put it in opposite orders, each by more than any stated margin, and it's otherwise too close to tell if one is within that margin. Signs are counted likewise. A percentage is null where the mean size is within the margin. Agreement between methods doesn't show that they're right.", "quantities": [{"quantity": "the free-energy barrier at 25 °C, in kJ/mol, as the largest rise from the separate reactants, their complex or an intermediate", "methods_and_checks": ["Each cluster is a free molecule, whose name gives the bond that breaks after a dash, or as atoms 1 and 2 of its SMILES, and one step's rate isn't a film's etch rate. The functionals' values are def2-TZVPD single points by PySCF 2.15.1, in SMD water unless another continuum is named, on B3LYP-D4's structures, which a learned potential proposed, and with B3LYP-D4's vibrations. Any CCSD(T) is Psi4 1.11's DLPNO, with MP2's correction to the basis limit and ωB97M-V's solvation. The separate reactants are the cluster alone, and the etchant with its waters, each at 1 mol/L but for water, which is pure. Every method's barrier is along the path whose top is the lowest found by ωB97M-V, though it may start from a minimum beside that path, and every method's highest free energy is on that same path, which needn't be the lowest by the other methods. These calculations missed their check against measurements. ωB97M-V's barriers are 13 kJ/mol (17%) off on average for molecules in water, and order 49 of 53 clearly different pairs rightly, but its differences are about as far off as the measured ones are large. Against films' etch rates it's 27 kJ/mol (30%) off for Si, Ge and their compounds, and 44 (54%) too low for metals' oxides. It orders only 24 of 35 clear pairs of films rightly, and wrongly makes nitride faster than silica in dilute HF, and Ge slower than Si in H₂O₂.", {"for": ["OH⁻"], "about": "Water's own path also runs in such a bath, so a barrier above water's doesn't mean that this etchant slows the step."}, {"for": ["H₂O₂, as an oxidant", "HO₂⁻, as an oxidant", "peracetic acid, as an oxidant"], "about": "In our oxidations by peroxides, ωB97M-V is on average 14 kJ/mol (about 12% of the barrier) above CCSD(T) at 100 highest saddles whose O–O is over 1.7 Å, by up to 49, but on average level with it at 292 shorter ones. So a barrier with a long O–O is probably too high, and its choice between two mechanisms with unlike O–O lengths is unreliable."}, {"for": ["H₂O₂, as an oxidant", "HO₂⁻, as an oxidant", "peracetic acid, as an oxidant"], "about": "The products' complex is the lowest oxidised form that was found, which may lie further steps beyond the last saddle."}], "members": [{"member": "water", "note": "Associative.", "ωB97M-V": 85.8, "PBE0-D3(BJ)": 75.7, "r²SCAN-D4": 61.2, "LC-ωPBE-D3(BJ)": 86.0, "CCSD(T)": 93.7, "ωB97M-V in C-PCM": 89.0}, {"member": "OH⁻", "note": "Associative.", "ωB97M-V": 46.6, "PBE0-D3(BJ)": 46.7, "r²SCAN-D4": 42.6, "LC-ωPBE-D3(BJ)": 47.1, "CCSD(T)": 52.6, "ωB97M-V in C-PCM": 46.4}, {"member": "HF", "note": "Associative.", "ωB97M-V": 71.2, "PBE0-D3(BJ)": 65.3, "r²SCAN-D4": 50.1, "LC-ωPBE-D3(BJ)": 75.3, "CCSD(T)": 76.0, "ωB97M-V in C-PCM": 75.7}, {"member": "F⁻", "note": "Associative.", "ωB97M-V": 75.7, "PBE0-D3(BJ)": 68.0, "r²SCAN-D4": 60.1, "LC-ωPBE-D3(BJ)": 84.9, "CCSD(T)": 82.6, "ωB97M-V in C-PCM": 75.9}, {"member": "HF₂⁻", "note": "Associative.", "ωB97M-V": 64.0, "PBE0-D3(BJ)": 58.4, "r²SCAN-D4": 38.8, "LC-ωPBE-D3(BJ)": 73.7, "CCSD(T)": 71.7, "ωB97M-V in C-PCM": 59.8}, {"member": "H₂O₂, as an oxidant", "note": "Oxidation in several steps.", "ωB97M-V": 103.5, "PBE0-D3(BJ)": 90.2, "r²SCAN-D4": 60.5, "LC-ωPBE-D3(BJ)": 120.6, "CCSD(T)": 108.6, "ωB97M-V in C-PCM": 105.9}, {"member": "HO₂⁻, as an oxidant", "note": "Oxidation in several steps.", "ωB97M-V": 70.2, "PBE0-D3(BJ)": 56.2, "r²SCAN-D4": 31.8, "LC-ωPBE-D3(BJ)": 89.3, "CCSD(T)": 59.7, "ωB97M-V in C-PCM": 67.9}, {"member": "peracetic acid, as an oxidant", "note": "Oxidation in several steps.", "ωB97M-V": 94.8, "PBE0-D3(BJ)": 71.1, "r²SCAN-D4": 38.2, "LC-ωPBE-D3(BJ)": 112.2, "ωB97M-V in C-PCM": 103.6}], "agreement": {"margin": 4.0, "all methods": {"on_each_member's_sign": {"agree": 8, "disagree": 0}, "on_each_pair's_order": {"agree": 11, "disagree": 8, "too_close_to_tell": 9}}, "PBE0-D3(BJ) against ωB97M-V": {"on_each_member's_sign": {"agree": 8, "disagree": 0}, "on_each_pair's_order": {"agree": 23, "disagree": 1, "too_close_to_tell": 4}, "mean_difference": -10.0, "mean_absolute_difference_as_percent_of_the_mean_size": 13.1, "mean_absolute_difference_in_changes_between_members_as_percent_of_their_mean_size": 38.6}, "r²SCAN-D4 against ωB97M-V": {"on_each_member's_sign": {"agree": 8, "disagree": 0}, "on_each_pair's_order": {"agree": 16, "disagree": 6, "too_close_to_tell": 6}, "mean_difference": -28.6, "mean_absolute_difference_as_percent_of_the_mean_size": 37.3, "mean_absolute_difference_in_changes_between_members_as_percent_of_their_mean_size": 92.4}, "LC-ωPBE-D3(BJ) against ωB97M-V": {"on_each_member's_sign": {"agree": 8, "disagree": 0}, "on_each_pair's_order": {"agree": 23, "disagree": 1, "too_close_to_tell": 4}, "mean_difference": 9.66, "mean_absolute_difference_as_percent_of_the_mean_size": 12.6, "mean_absolute_difference_in_changes_between_members_as_percent_of_their_mean_size": 42.5}, "ωB97M-V in C-PCM against ωB97M-V": {"on_each_member's_sign": {"agree": 8, "disagree": 0}, "on_each_pair's_order": {"agree": 25, "disagree": 0, "too_close_to_tell": 3}, "mean_difference": 1.55, "mean_absolute_difference_as_percent_of_the_mean_size": 4.2, "mean_absolute_difference_in_changes_between_members_as_percent_of_their_mean_size": 22.8}, "CCSD(T) against ωB97M-V": {"on_each_member's_sign": {"agree": 7, "disagree": 0}, "on_each_pair's_order": {"agree": 19, "disagree": 1, "too_close_to_tell": 1}, "mean_difference": 3.99, "mean_absolute_difference_as_percent_of_the_mean_size": 9.5, "mean_absolute_difference_in_changes_between_members_as_percent_of_their_mean_size": 28.6}}}, {"quantity": "the path's highest free energy above the separate reactants at 25 °C, in kJ/mol", "methods_and_checks": ["Each cluster is a free molecule, whose name gives the bond that breaks after a dash, or as atoms 1 and 2 of its SMILES, and one step's rate isn't a film's etch rate. The functionals' values are def2-TZVPD single points by PySCF 2.15.1, in SMD water unless another continuum is named, on B3LYP-D4's structures, which a learned potential proposed, and with B3LYP-D4's vibrations. Any CCSD(T) is Psi4 1.11's DLPNO, with MP2's correction to the basis limit and ωB97M-V's solvation. The separate reactants are the cluster alone, and the etchant with its waters, each at 1 mol/L but for water, which is pure. Every method's barrier is along the path whose top is the lowest found by ωB97M-V, though it may start from a minimum beside that path, and every method's highest free energy is on that same path, which needn't be the lowest by the other methods. These calculations missed their check against measurements. ωB97M-V's barriers are 13 kJ/mol (17%) off on average for molecules in water, and order 49 of 53 clearly different pairs rightly, but its differences are about as far off as the measured ones are large. Against films' etch rates it's 27 kJ/mol (30%) off for Si, Ge and their compounds, and 44 (54%) too low for metals' oxides. It orders only 24 of 35 clear pairs of films rightly, and wrongly makes nitride faster than silica in dilute HF, and Ge slower than Si in H₂O₂.", {"for": ["OH⁻"], "about": "Water's own path also runs in such a bath, so a barrier above water's doesn't mean that this etchant slows the step."}, {"for": ["H₂O₂, as an oxidant", "HO₂⁻, as an oxidant", "peracetic acid, as an oxidant"], "about": "In our oxidations by peroxides, ωB97M-V is on average 14 kJ/mol (about 12% of the barrier) above CCSD(T) at 100 highest saddles whose O–O is over 1.7 Å, by up to 49, but on average level with it at 292 shorter ones. So a barrier with a long O–O is probably too high, and its choice between two mechanisms with unlike O–O lengths is unreliable."}, {"for": ["H₂O₂, as an oxidant", "HO₂⁻, as an oxidant", "peracetic acid, as an oxidant"], "about": "The products' complex is the lowest oxidised form that was found, which may lie further steps beyond the last saddle."}], "members": [{"member": "water", "ωB97M-V": 85.8, "PBE0-D3(BJ)": 75.7, "r²SCAN-D4": 61.2, "LC-ωPBE-D3(BJ)": 86.0, "CCSD(T)": 93.7, "ωB97M-V in C-PCM": 89.0}, {"member": "OH⁻", "ωB97M-V": 25.4, "PBE0-D3(BJ)": 23.4, "r²SCAN-D4": 15.3, "LC-ωPBE-D3(BJ)": 31.5, "CCSD(T)": 32.3, "ωB97M-V in C-PCM": 20.1}, {"member": "HF", "ωB97M-V": 71.2, "PBE0-D3(BJ)": 65.3, "r²SCAN-D4": 50.1, "LC-ωPBE-D3(BJ)": 75.3, "CCSD(T)": 76.0, "ωB97M-V in C-PCM": 75.7}, {"member": "F⁻", "ωB97M-V": 75.2, "PBE0-D3(BJ)": 68.0, "r²SCAN-D4": 56.9, "LC-ωPBE-D3(BJ)": 84.9, "CCSD(T)": 82.6, "ωB97M-V in C-PCM": 69.5}, {"member": "HF₂⁻", "ωB97M-V": 64.0, "PBE0-D3(BJ)": 58.4, "r²SCAN-D4": 38.8, "LC-ωPBE-D3(BJ)": 73.7, "CCSD(T)": 71.7, "ωB97M-V in C-PCM": 59.8}, {"member": "H₂O₂, as an oxidant", "ωB97M-V": 103.5, "PBE0-D3(BJ)": 90.2, "r²SCAN-D4": 60.5, "LC-ωPBE-D3(BJ)": 120.6, "CCSD(T)": 108.6, "ωB97M-V in C-PCM": 105.9}, {"member": "HO₂⁻, as an oxidant", "ωB97M-V": 57.5, "PBE0-D3(BJ)": 40.6, "r²SCAN-D4": 13.9, "LC-ωPBE-D3(BJ)": 81.6, "CCSD(T)": 49.4, "ωB97M-V in C-PCM": 47.2}, {"member": "peracetic acid, as an oxidant", "ωB97M-V": 94.8, "PBE0-D3(BJ)": 71.1, "r²SCAN-D4": 38.2, "LC-ωPBE-D3(BJ)": 112.2, "ωB97M-V in C-PCM": 103.6}], "agreement": {"margin": 4.0, "all methods": {"on_each_member's_sign": {"agree": 8, "disagree": 0}, "on_each_pair's_order": {"agree": 14, "disagree": 6, "too_close_to_tell": 8}}, "PBE0-D3(BJ) against ωB97M-V": {"on_each_member's_sign": {"agree": 8, "disagree": 0}, "on_each_pair's_order": {"agree": 25, "disagree": 1, "too_close_to_tell": 2}, "mean_difference": -10.6, "mean_absolute_difference_as_percent_of_the_mean_size": 14.7, "mean_absolute_difference_in_changes_between_members_as_percent_of_their_mean_size": 29.1}, "r²SCAN-D4 against ωB97M-V": {"on_each_member's_sign": {"agree": 8, "disagree": 0}, "on_each_pair's_order": {"agree": 20, "disagree": 3, "too_close_to_tell": 5}, "mean_difference": -30.3, "mean_absolute_difference_as_percent_of_the_mean_size": 42.0, "mean_absolute_difference_in_changes_between_members_as_percent_of_their_mean_size": 64.6}, "LC-ωPBE-D3(BJ) against ωB97M-V": {"on_each_member's_sign": {"agree": 8, "disagree": 0}, "on_each_pair's_order": {"agree": 22, "disagree": 2, "too_close_to_tell": 4}, "mean_difference": 11.1, "mean_absolute_difference_as_percent_of_the_mean_size": 15.3, "mean_absolute_difference_in_changes_between_members_as_percent_of_their_mean_size": 33.2}, "ωB97M-V in C-PCM against ωB97M-V": {"on_each_member's_sign": {"agree": 8, "disagree": 0}, "on_each_pair's_order": {"agree": 26, "disagree": 0, "too_close_to_tell": 2}, "mean_difference": -0.825, "mean_absolute_difference_as_percent_of_the_mean_size": 7.7, "mean_absolute_difference_in_changes_between_members_as_percent_of_their_mean_size": 27.0}, "CCSD(T) against ωB97M-V": {"on_each_member's_sign": {"agree": 7, "disagree": 0}, "on_each_pair's_order": {"agree": 20, "disagree": 0, "too_close_to_tell": 1}, "mean_difference": 4.53, "mean_absolute_difference_as_percent_of_the_mean_size": 9.9, "mean_absolute_difference_in_changes_between_members_as_percent_of_their_mean_size": 18.6}}}, {"quantity": "the free energy of the whole reaction with the neutral reagent, between separate molecules with no explicit water at 25 °C, in kJ/mol", "methods_and_checks": ["Each cluster is a free molecule, whose name gives the bond that breaks after a dash, or as atoms 1 and 2 of its SMILES, and one step's rate isn't a film's etch rate. The functionals' values are def2-TZVPD single points by PySCF 2.15.1, in SMD water unless another continuum is named, on B3LYP-D4's structures, which a learned potential proposed, and with B3LYP-D4's vibrations. Any CCSD(T) is Psi4 1.11's DLPNO, with MP2's correction to the basis limit and ωB97M-V's solvation. The separate reactants are the cluster alone, and the etchant with its waters, each at 1 mol/L but for water, which is pure.", "Against eight measured equilibria, ωB97M-V's net reactions are 28 kJ/mol (109%) too favourable for the four in which HF replaces a borate's OH, and 6 (47%) off on average for the rest.", {"for": ["HF"], "about": "Against the NBS tables (Wagman et al., J. Phys. Chem. Ref. Data 11, Suppl. 2, 1982), ωB97M-V in SMD hydrates a lone HF 14 kJ/mol (43%) too weakly, and a water 4 kJ/mol (16%) too strongly, which by itself makes the side with HF too high."}], "members": [{"member": "water", "ωB97M-V": -86.7, "PBE0-D3(BJ)": -80.4, "r²SCAN-D4": -94.3, "LC-ωPBE-D3(BJ)": -82.7, "CCSD(T)": -86.5, "ωB97M-V in C-PCM": -94.3}, {"member": "HF", "ωB97M-V": -115.5, "PBE0-D3(BJ)": -108.1, "r²SCAN-D4": -125.7, "LC-ωPBE-D3(BJ)": -110.0, "CCSD(T)": -116.6, "ωB97M-V in C-PCM": -120.5}, {"member": "H₂O₂, as an oxidant", "ωB97M-V": -444.2, "PBE0-D3(BJ)": -438.7, "r²SCAN-D4": -443.5, "LC-ωPBE-D3(BJ)": -444.8, "CCSD(T)": -456.8, "ωB97M-V in C-PCM": -441.8}, {"member": "peracetic acid, as an oxidant", "ωB97M-V": -447.6, "PBE0-D3(BJ)": -439.7, "r²SCAN-D4": -437.4, "LC-ωPBE-D3(BJ)": -449.1, "CCSD(T)": -457.4, "ωB97M-V in C-PCM": -443.3}], "agreement": {"margin": 4.0, "all methods": {"on_each_member's_sign": {"agree": 4, "disagree": 0}, "on_each_pair's_order": {"agree": 5, "disagree": 1}}, "PBE0-D3(BJ) against ωB97M-V": {"on_each_member's_sign": {"agree": 4, "disagree": 0}, "on_each_pair's_order": {"agree": 5, "disagree": 0, "too_close_to_tell": 1}, "mean_difference": 6.78, "mean_absolute_difference_as_percent_of_the_mean_size": 2.5, "mean_absolute_difference_in_changes_between_members_as_percent_of_their_mean_size": 0.6}, "r²SCAN-D4 against ωB97M-V": {"on_each_member's_sign": {"agree": 4, "disagree": 0}, "on_each_pair's_order": {"agree": 5, "disagree": 0, "too_close_to_tell": 1}, "mean_difference": -1.72, "mean_absolute_difference_as_percent_of_the_mean_size": 2.6, "mean_absolute_difference_in_changes_between_members_as_percent_of_their_mean_size": 4.9}, "LC-ωPBE-D3(BJ) against ωB97M-V": {"on_each_member's_sign": {"agree": 4, "disagree": 0}, "on_each_pair's_order": {"agree": 5, "disagree": 0, "too_close_to_tell": 1}, "mean_difference": 1.85, "mean_absolute_difference_as_percent_of_the_mean_size": 1.1, "mean_absolute_difference_in_changes_between_members_as_percent_of_their_mean_size": 1.8}, "CCSD(T) against ωB97M-V": {"on_each_member's_sign": {"agree": 4, "disagree": 0}, "on_each_pair's_order": {"agree": 5, "disagree": 0, "too_close_to_tell": 1}, "mean_difference": -5.82, "mean_absolute_difference_as_percent_of_the_mean_size": 2.2, "mean_absolute_difference_in_changes_between_members_as_percent_of_their_mean_size": 3.3}, "ωB97M-V in C-PCM against ωB97M-V": {"on_each_member's_sign": {"agree": 4, "disagree": 0}, "on_each_pair's_order": {"agree": 5, "disagree": 0, "too_close_to_tell": 1}, "mean_difference": -1.48, "mean_absolute_difference_as_percent_of_the_mean_size": 1.8, "mean_absolute_difference_in_changes_between_members_as_percent_of_their_mean_size": 3.1}}}]}